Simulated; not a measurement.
{"material": "amorphous In₆₁Sn₃₄Si₅ oxide", "family": "amorphous oxide semiconductors", "design": {"base": "In", "second": "Sn", "second_percent": 34, "third": "Si", "third_percent": 5, "fourth": null, "fourth_percent": 0}, "nominal_atomic_percent": {"In": 22.63, "O": 62.89, "Si": 1.86, "Sn": 12.62}, "method": "The learned potential PET-MAD-S 1.6 cooled 6 melts of about 99 atoms (starting temperature 3400 to 4200 K) at 75 to 93 K/ps, with its pressure corrected to DFT's, to 45% of their starting temperature, and then to 300 K in a few ps. r²SCAN+rVV10 then relaxed each glass's atoms and volume at 0 K. Springs kept the hot anions from pairing. So fast a quench leaves more disorder than a real glass has, and the composition may really crystallise or unmix. VASP then calculated the cells in r²SCAN+rVV10 at one k-point, without spin. A cell counts as relaxed if no force is over 0.15 eV/Å. A learned potential proposes how the ions follow a strain or a field, and directions in which it slides are pinned. That can leave one cell's modulus a fifth too high. The moduli are Voigt's averages, an upper bound. Neighbours are counted within 1.32 times the cation's usual distance to its three nearest anions, and their means are over the cations. The mean bond length averages each kind of bond's median. The formation energy is from the elements' crystals and molecules, whose runs had their own cutoff and k-meshes, with no correction. The electrons' responses are plain r²SCAN's. ε∞ is from our DFT code, by perturbation theory on a 3×3×3 mesh, with the cells as VASP had relaxed them. The ions' part of κ is VASP's, with Born charges from a finite field at one k-point. The spectrum is VASP's, of independent electrons on a 3×3×3 mesh, with the empty bands raised by HSE06's shift. Tauc's line is fitted where α is 30,000 to 200,000 per cm, and no gap is given where it ends well below the cells' lowest transitions. The index is at 633 nm, from our DFT code's ε∞, with that spectrum's dispersion.", "check_against_measurements": {"summary": "Against measurements on dense films and bulk glasses of oxides and oxynitrides, this method's mean error, and its root-mean-square error in a change, were: density 1% low and 5% (45 cases); Young's modulus 18% low and 21% (29 cases); index 1% high and 3% (34 cases); dielectric constant κ 3% low and 37% (76 cases); Tauc gap 13% low and 23% (31 cases, and 1 with no value). Over amorphous materials of all sorts, they were 1% high and 2% for 50 bond lengths, and 1% high and 13% for 53 coordination numbers. No formation energy or thermal conductivity was compared. Those cases had ε∞ from VASP's finite field at one k-point, so the index and κ with our DFT code's ε∞ haven't been compared with measurements.", "properties": {"density": {"bar": "met", "least_change_taken_as_resolved": "12%"}, "Young's modulus": {"bar": "missed, with an error in a change of 21% (23% among films), against a bar of 11% and 64% for predicting no change", "least_change_taken_as_resolved": "26%"}, "refractive index": {"bar": "missed, with an error in a change of 4.1% among films, against a bar of 3.5% and 19% for predicting no change", "least_change_taken_as_resolved": "7%"}, "dielectric constant κ": {"bar": "missed, with an error in a change of 37% (45% among films), against a bar of 15% and 90% for predicting no change", "least_change_taken_as_resolved": "57%"}, "mean bond length": {"bar": "missed, with an error in a change of 2.7% among films, against a bar of 2% and 22% for predicting no change", "least_change_taken_as_resolved": "4%"}, "mean coordination number": {"bar": "missed, with an error in a change of 13% (15% among films), against a bar of 10% and 69% for predicting no change", "least_change_taken_as_resolved": "17%"}}}, "density_g_per_cm3": {"mean": 6.579, "standard_error": 0.065, "cells": 6}, "youngs_modulus_gpa": {"mean": 109.104, "standard_error": 5.359, "cells": 6}, "refractive_index": {"mean": 2.141, "standard_error": 0.019, "cells": 4}, "static_dielectric_constant": {"mean": 15.984, "standard_error": 0.616, "cells": 4}, "mean_coordination": {"mean": 5.641, "standard_error": 0.062, "cells": 6}, "mean_bond_length_angstrom": {"mean": 2.109, "standard_error": 0.006, "cells": 6}, "formation_energy_ev_per_atom": {"mean": -1.84, "standard_error": 0.007, "cells": 6}, "reuss_lower_bound_on_youngs_modulus_gpa": 98.315, "neighbours": {"In": {"O": {"number": 5.716, "median_distance_angstrom": 2.161}}, "O": {"In": {"number": 2.054, "median_distance_angstrom": 2.161}, "Si": {"number": 0.118, "median_distance_angstrom": 1.638}, "Sn": {"number": 1.155, "median_distance_angstrom": 2.063}}, "Si": {"O": {"number": 4.0, "median_distance_angstrom": 1.638}}, "Sn": {"O": {"number": 5.747, "median_distance_angstrom": 2.063}}}, "notes_on_the_results": {"remarks": ["HSE06's highest filled and lowest empty levels at Γ, which may be a defect's, lie 2.31, 2.03, 2.52, 2.16 eV apart in the cells. It puts the six levels on each side of the gap 1.09 eV further apart, on average, than r²SCAN does.", "No Tauc gap is given, since the fitted line ends below the cells' lowest transitions.", "The cells' own indices are 2.110, 2.178, 2.104, 2.169, and those cells' mean density is 6.632 g/cm³."]}, "run_times": ["r²SCAN response to a field in our DFT code, 4 runs (97 to 102 atoms): 29 to 35 s each on one H100."]}